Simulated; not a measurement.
{"formula": "Sr3Ca", "space_group": "P4/mmm", "property": "electric field gradients and quadrupole couplings", "method": {"name": "r²SCAN", "program": "dft", "known_error": "In our tests on 74 crystals, 83 quadrupole couplings of various elements lay typically 10% from the measured ones, and within 25% four times in five, though small ones can be far off."}, "notes": ["The gradients are for atoms at rest. Vzz is the tensor's principal value of largest size. A coupling is the size of eQVzz/h, for the isotope's tabulated quadrupole moment Q (Stone, IAEA, INDC(NDS)-0833, 2021). A site's number counts its element's sites in the structure's order."], "caution": "Some of these results are doubtful; see the notes after them.", "values": {"sites": {"Sr1": {"Vzz_1e21_V_per_m2": -0.44, "asymmetry": 0.0, "isotope": "87Sr", "quadrupole_coupling_size_MHz": 3.28, "highest_NQR_line_MHz": 0.546}, "Sr2": {"Vzz_1e21_V_per_m2": -0.42, "asymmetry": 0.0, "isotope": "87Sr", "quadrupole_coupling_size_MHz": 3.1, "highest_NQR_line_MHz": 0.516}, "Ca": {"Vzz_1e21_V_per_m2": 0.22, "asymmetry": 0.0, "Vzz_axis": "along c", "isotope": "43Ca", "quadrupole_coupling_size_MHz": 0.221, "highest_NQR_line_MHz": 0.047}}}, "structure": {"cell": {"a": 4.227, "c": 11.903}, "sites": [["Sr", "1a", 0, 0, 0], ["Sr", "2h", 0.5, 0.5, 0.2631], ["Ca", "1b", 0, 0, 0.5]], "relaxed_in": "r²SCAN", "starting_structure": "a calculated one from the Alexandria database"}, "ground_state": {"method": "r²SCAN", "program": "dft", "energy_above_hull_meV_per_atom": 24, "magnetic_order": "none", "kind_of_order_is_decided_in_this_method": false}, "notes_on_the_results": {"notes": ["At Sr1 and Sr2, a coarser mesh of k-points may change the gradient by up to a quarter, or by 0.04 × 10²¹ V/m² where it is small.", "The remaining notes are on the crystal's structure and ground state.", "A rougher run with a net moment of 1 μB held in the primitive cell lay 8.5 meV per atom lower, so a state with moments probably lies lower."]}, "run_times": {"this_property": ["r²SCAN single point with electric field gradients (4 atoms, 4,704 k-points): 9 s on 16 vCPUs (AMD EPYC).", "r²SCAN single point with electric field gradients (4 atoms, 1,960 k-points): 16 s on 4 vCPUs (AMD EPYC).", "Together these used 3.5 vCPU-minutes."]}}